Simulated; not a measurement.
{"formula": "Ba2InF7", "space_group": "P2_1/c", "property": "electric field gradients and quadrupole couplings", "method": {"name": "r²SCAN", "program": "dft", "known_error": "In our tests on 74 crystals, 83 quadrupole couplings of various elements lay typically 10% from the measured ones, and within 25% four times in five, though small ones can be far off."}, "notes": ["The gradients are for atoms at rest. Vzz is the tensor's principal value of largest size. A coupling is the size of eQVzz/h, for the isotope's tabulated quadrupole moment Q (Stone, IAEA, INDC(NDS)-0833, 2021). A site's number counts its element's sites in the structure's order.", "Spin–orbit coupling is left out, which can move the gradients at and beside In. In our tests it moved some heavy elements' by next to nothing, and Bi's in Bi₂Se₃ by over half.", "The remaining notes are on the crystal's structure and ground state.", "The gap of a halide in r²SCAN is typically 25 to 35% too narrow, by our tests."], "caution": "Some of these results are doubtful; see the notes after them.", "values": {"sites": {"Ba1": {"Vzz_1e21_V_per_m2": -7.43, "asymmetry": 0.17, "isotope": "137Ba", "quadrupole_coupling_size_MHz": 42.4, "highest_NQR_line_MHz": 21.3}, "Ba2": {"Vzz_1e21_V_per_m2": -7.35, "asymmetry": 0.59, "isotope": "137Ba", "quadrupole_coupling_size_MHz": 42.0, "highest_NQR_line_MHz": 22.2}, "In": {"Vzz_1e21_V_per_m2": -3.16, "asymmetry": 0.89, "Vzz_axis": "at 37° to its shortest bond (to F)", "isotope": "115In", "quadrupole_coupling_size_MHz": 59.1, "highest_NQR_line_MHz": 9.19}, "F1": {"Vzz_1e21_V_per_m2": 6.13, "asymmetry": 0.24}, "F2": {"Vzz_1e21_V_per_m2": 5.95, "asymmetry": 0.26}, "F3": {"Vzz_1e21_V_per_m2": 7.83, "asymmetry": 0.35}, "F4": {"Vzz_1e21_V_per_m2": 7.17, "asymmetry": 0.34}, "F5": {"Vzz_1e21_V_per_m2": 6.52, "asymmetry": 0.43}, "F6": {"Vzz_1e21_V_per_m2": 5.63, "asymmetry": 0.3}, "F7": {"Vzz_1e21_V_per_m2": 5.73, "asymmetry": 0.28}}}, "structure": {"cell": {"a": 5.736, "b": 12.905, "c": 8.69, "beta": 90.37}, "sites": [["Ba", "4e", 0.239, 0.2188, 0.4478], ["Ba", "4e", 0.241, 0.5614, 0.322], ["In", "4e", 0.2777, 0.6245, 0.7838], ["F", "4e", 0.0228, 0.6055, 0.5981], ["F", "4e", 0.0241, 0.7511, 0.8025], ["F", "4e", 0.1973, 0.6329, 0.02], ["F", "4e", 0.2132, 0.0376, 0.2796], ["F", "4e", 0.3931, 0.0737, 0.6279], ["F", "4e", 0.4837, 0.7357, 0.2971], ["F", "4e", 0.4861, 0.6067, 0.5797]], "relaxed_in": "r²SCAN", "starting_structure": "a calculated one from the Open Quantum Materials Database"}, "ground_state": {"method": "r²SCAN", "program": "dft", "energy_above_hull_meV_per_atom": 4, "magnetic_order": "none"}, "notes_on_the_results": {"notes": ["By Löwdin's projections, In's p orbital along the axis of Vzz holds 0.35 electrons, and the two across it 0.33 each on average. These counts move charge from anions to cations, so they compare only between sites with like neighbours, and to about 0.03 electron. In our tests an imbalance of under 0.2 electron followed the gradient poorly.", "Where the asymmetry is near 1, Vzz's sign and axis say little."]}, "run_times": {"this_property": ["r²SCAN single point with electric field gradients (40 atoms, 60 k-points): 21 s on 16 vCPUs (AMD EPYC).", "r²SCAN single point (40 atoms, 60 k-points): 32 s on 16 vCPUs (AMD EPYC).", "Together these used 14 vCPU-minutes."]}}